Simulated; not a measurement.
{"formula": "SnVSbO6", "space_group": "P4_2nm", "property": "Mössbauer parameters", "of": {"nucleus": "119Sn"}, "method": {"name": "r²SCAN", "program": "dft", "known_error": "In our tests its isomer shifts missed 27 measured ones by 0.12 mm/s on average, and its splittings were typically a quarter off, and too large for tin(II)."}, "notes": ["The parameters are for atoms at rest. Velocities are for the γ ray of 23.87 keV. They are calculated without the U, on the structure and in the magnetic order that r²SCAN+U gave. The splitting has the sign of eQVzz, for the excited level's tabulated quadrupole moment Q of −132 mb (Stone, IAEA, INDC(NDS)-0833, 2021).", "The hyperfine field rests on the calculated magnetic order, leaves out its orbital and dipolar parts, and isn't given as a value. At Sb in Pd₂MnSb it was 15% too large (Phys. Rev. C 13, OSTI 7362589).", "The isomer shift is against CaSnO₃ or SnO₂, from the density at the nucleus by a straight line that is fitted to the measured shifts of 27 sites. How well it ranks similar crystals hasn't been tested.", "Spin–orbit coupling is left out, which can move the gradients at and beside Sn and Sb. In our tests it moved some heavy elements' by next to nothing, and Bi's in Bi₂Se₃ by over half.", "The gradients are those of the magnetic state, whose order, uneven filling of the orbitals or slight distortion can give a site a gradient or an asymmetry that the structure's symmetry forbids.", "The remaining notes are on the crystal's structure and ground state.", "In our tests on oxides, the gap in r²SCAN with a U missed measured ones by 0.5 eV on average, and was about as often too wide as too narrow.", "r²SCAN+U can choose the wrong magnetic order, or give one to a crystal that really has none."], "caution": "The crystal's structure or ground state is in some doubt; see the notes after the results.", "structure": {"cell": {"a": 4.664, "c": 9.41}, "sites": [["Sn", "2a", 0, 0, 0], ["V", "2a", 0, 0, 0.3321], ["Sb", "2a", 0, 0, 0.6656], ["O", "4c", 0.1899, 0.1899, 0.5017], ["O", "4c", 0.1969, 0.1969, 0.8279], ["O", "4c", 0.1989, 0.1989, 0.1678]], "relaxed_in": "r²SCAN+U (U = 1 eV on V)", "starting_structure": "a guess, made by putting other elements into another crystal's structure, and relaxing or resizing it with learned potentials"}, "values": {"sites": {"Sn": {"isomer_shift_mm_per_s": 0.1, "quadrupole_splitting_mm_per_s": -0.49, "Vzz_1e21_V_per_m2": 5.8, "asymmetry": 0.3, "Vzz_axis": "at right angles to c", "contact_hyperfine_field_T": null}}}, "ground_state": {"method": "r²SCAN+U", "program": "dft", "energy_above_hull_meV_per_atom": 0, "magnetic_order": "antiferromagnetic"}, "notes_on_the_results": {"notes": ["At Sn the calculation gives a contact hyperfine field of size 15.8 T.", "By Löwdin's projections, Sn's valence shell holds 0.82 s and 1.45 p electrons, of which the p orbital along the axis of Vzz holds 0.47 electrons, and the two across it 0.49 each on average. These counts move charge from anions to cations, so they compare only between sites with like neighbours, and to about 0.03 electron. In our tests an imbalance of under 0.2 electron followed the gradient poorly. In a few test crystals an s electron was worth about +3.6 mm/s of shift, and a p electron −0.4.", "The remaining notes are on the crystal's structure and ground state.", "The electrons with a U may settle in several states, and this is the lowest that a search found in this cell."]}, "run_times": {"this_property": ["r²SCAN single point, 3 runs (36 atoms, spin-polarised): from 24 s (24 k-points) to 2.3 min (90 k-points) on 16 vCPUs (AMD EPYC), summing to 4.4 min.", "r²SCAN single point with electric field gradients (36 atoms, 90 k-points, spin-polarised): 85 s on 16 vCPUs (AMD EPYC).", "Together these used 93 vCPU-minutes."]}}